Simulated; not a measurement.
{"formula": "MgSeO4", "space_group": "Pnma", "property": "point defect", "of": {"defect": "interstitial Li"}, "method": {"name": "HSE06 supercell at one k-point, with the atoms held where r²SCAN left them after a search in PBEsol, and corrected for its size", "program": "VASP 6.6.1, with our DFT code for the band gap and the permittivities, and pydefect 0.10.1 for the correction"}, "notes": ["Charges from +1 to −1 were calculated, in a supercell of 96 atoms whose images lie 11.3 Å apart. There, at one mean-value k-point, away from Γ, VASP relaxed eight defect structures with PBEsol, and then, with r²SCAN, the best at each charge that the defect held. A relaxation stops, often at its first step in the second functional, once it is predicted to gain under 4 meV more in the first or 8 meV in the second, and that gain is counted. One that runs out of steps may have up to 50 meV left. The size correction (after Kumagai and Oba) uses a static permittivity of 7.2 to 8.5 by axis.", "Only its likeliest places were calculated, so a lower one may have been missed. Only the nearest neighbours are listed, so longer bonds may be left out.", "The remaining notes are on the crystal's structure and ground state.", "The gap in r²SCAN is typically 20 to 30% too narrow, by our tests."], "caution": "Some of these results are doubtful; see the notes after them.", "values": {"host_band_gap_eV": 5.63, "stable_charges": [1], "further_charges_may_be_stable": true, "transition_levels": []}, "structure": {"cell": {"a": 9.035, "b": 6.712, "c": 4.918}, "sites": [["Mg", "4a", 0, 0, 0], ["Se", "4c", 0.1808, 0.25, 0.4756], ["O", "4c", 0.1219, 0.25, 0.7941], ["O", "4c", 0.3644, 0.25, 0.4444], ["O", "8d", 0.1247, 0.0467, 0.3281]], "relaxed_in": "r²SCAN", "starting_structure": "a calculated one from the Materials Project"}, "ground_state": {"method": "r²SCAN", "program": "our DFT code", "energy_above_hull_meV_per_atom": 0, "magnetic_order": "none"}, "notes_on_the_results": {"notes": ["VASP then ran HSE06 on three of the defect's structures and on the perfect cell, with the atoms held. Those are the states that were stable in r²SCAN or might become so, and the hybrid hasn't tested any other charge. The valence-band top is the perfect cell's highest level, moved by r²SCAN's step from its k-point to the true top, and the gap of 5.6 eV is HSE06's by our DFT code.", "The study in r²SCAN has these doubts. A charge more negative than 0 would be unusual for this defect, and isn't counted. Whether a charge more negative than +1 is stable isn't known, since that turns on an energy that this method can't give. The hybrid ran only on its structures, so a level beside a charge of −1 isn't settled here either.", "As the Fermi level rises through the gap, the defect's charge seems to go from +1 to −1. (+1/−1) isn't settled, and came out 4.07 eV above the valence-band top and 1.55 eV below the conduction-band bottom. It takes more than one electron at once (negative U), and there the charge 0 lies 0.13 eV higher.", "Counting from the valence-band top, the study from r²SCAN's energies, in the same gap, has (+1/−1) at 3.96 eV. Not all of that study's levels are settled.", "At a charge of +1, it has 4 O at 2.05 to 2.24 Å. At a charge of −1, it has 3 O at 1.87 to 2.13 Å, and one O atom has moved 1.3 Å off its site.", "At a charge of −1, HSE06 leaves a force of 0.9 eV/Å, net of any in the perfect cell, on an atom, so that state might gain up to some tenths of an eV by relaxing.", "At a charge of −1 the defect has more electrons than its kind usually holds. The extra electrons may be trapped on the host's atoms beside it, and no run shows whether they would be lower if trapped far away.", "HSE06 often makes so wide a gap too narrow, by a few tenths of an eV or, in the widest, by over 2 eV, so levels may lie further from one edge or both than is given, and one just inside the true gap may be missed.", "Another form of this crystal is 2 meV per atom lower, so this one may be unstable to a distortion that this supercell can't hold."], "on_the_method": {"known_error": "This sort of defect wasn't checked systematically, but donors' levels deeper than 0.1 eV were 0.3 eV from measured ones on average, and anion vacancies' 0.5 eV."}}, "run_times": {"this_property": ["Our DFT code, r²SCAN single point (24 atoms, 36 k-points): 13 s on 4 vCPUs (AMD EPYC).", "Our DFT code, HSE06 single point with band energies (24 atoms, 16 k-points, bands at 2 k-points): 80 s on 16 vCPUs (AMD EPYC).", "Our DFT code, r²SCAN single point with band energies (24 atoms, 90 k-points, bands at 4 k-points): 21 s on 4 vCPUs (AMD EPYC).", "Our DFT code, r²SCAN DFPT Γ-point phonons, permittivity and Born charges with their ground state (24 atoms, 36 k-points, further k-points of its own for the field's response): 57 s on 16 vCPUs (AMD EPYC).", "pydefect, finite-size charge corrections, 10 runs: 2 to 4 s each on 4 vCPUs, summing to 30 s.", "Its runs, timed or not, include those on the perfect crystal, and the semilocal search for the defect's structures."]}}